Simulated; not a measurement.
{"formula": "Ag2Mg2TeO6", "space_group": "C2/m", "property": "relaxed structure and formation energy", "method": {"name": "r²SCAN", "program": "dft", "known_error": "On oxides and halides in our tests, it missed measured formation enthalpies by 0.07 eV per atom and volumes by 1% on average. Its competing phases and elements may have used one too. Put on one zero, their energies agreed within 0.13 meV per atom in nine of ten, but about one magnetic run in fifty ended in another state."}, "notes": ["A learned potential took the relaxation's first steps, and DFT finished it. No distortion of lower symmetry was looked for, except any that an order of spins or orbitals brings, so the crystal may be unstable against one.", "The values with spin–orbit coupling rest on a further run, with no atom moved. All the others leave it out.", "The hull is built from a list of measured and predicted phases of these elements, in the same method. Most of those were relaxed by a learned potential and then loosely by DFT, which in a few left the potential's cell as it was.", "In our tests the cohesive energies of 22 transition metals missed by 0.4 eV per atom on average, and a compound carries its elements' errors in proportion.", "A label such as O1 counts that element's sites, in the structure's order.", "The formation energy is relative to fcc Ag, hcp Mg, trigonal Te and O₂ molecules.", "Our list of phases has no other structure of this formula, so none was compared.", "r²SCAN puts Cu's and Ag's filled d levels too high, so such a compound's gap is typically 0.8 to 1.5 eV too narrow, and can close."], "structure": {"cell": {"a": 5.293, "b": 9.196, "c": 6.321, "beta": 99.27}, "sites": [["Ag", "4g", 0, 0.1628, 0], ["Mg", "4h", 0, 0.3368, 0.5], ["Te", "2c", 0, 0, 0.5], ["O", "4i", 0.3354, 0, 0.6591], ["O", "8j", 0.1211, 0.1581, 0.3338]], "relaxed_in": "r²SCAN", "before_relaxation": {"source": "a calculated one from the Alexandria database", "space_group": "C2/m", "cell": {"a": 5.372, "b": 9.344, "c": 6.379, "beta": 98.51}, "sites": [["Ag", "4g", 0, 0.1624, 0], ["Mg", "4h", 0, 0.3368, 0.5], ["Te", "2c", 0, 0, 0.5], ["O", "4i", 0.3333, 0, 0.6578], ["O", "8j", 0.1231, 0.1584, 0.3334]]}}, "values": {"formation_energy_eV_per_atom": -1.588, "energy_above_hull_meV_per_atom": 17, "cohesive_energy_eV_per_atom": 4.18, "band_gap_eV": 1.62, "gap_is_direct": false, "least_direct_gap_eV": 1.79, "density_g_per_cm3": 5.34, "volume_Å3_per_atom": 13.8, "magnetic_order": "none", "formation_energy_with_spin_orbit_eV_per_atom": -1.581, "band_gap_with_spin_orbit_eV": 1.61, "least_direct_gap_with_spin_orbit_eV": 1.78, "dimensions_of_bonding": 3, "is_polar": false, "nearest_neighbours_Å": {"Te–O": 1.89, "Mg–O": 2.07, "Ag–O": 2.1}, "neighbours": {"Ag": "2 O at 2.10 Å (178° apart) and 3 Ag (1 at 2.99 and 2 at 3.09 Å)", "Mg": "6 O (2 at 2.07 and 4 at 2.11 Å) [MgO₆ octahedron, angles 77 to 101°]", "Te": "6 O (2 at 1.89 and 4 at 1.96 Å) [TeO₆ octahedron, angles 84 to 96°]", "O1": "1 Te at 1.89 Å and 2 Mg at 2.07 Å", "O2": "1 Te at 1.96 Å, 1 Ag at 2.10 Å and 2 Mg at 2.11 Å"}, "shortest_distances_of_other_pairs_Å": {"Mg–Mg": 3.0, "Ag–Mg": 3.54}, "lowest_mixture_of_other_formulas": [{"formula": "Mg3TeO6", "space_group": "R-3", "share_of_atoms": 0.606, "formation_energy_eV_per_atom": -2.336, "structure_is_from": "the Materials Project"}, {"formula": "Ag6TeO6", "space_group": "R-3", "share_of_atoms": 0.394, "formation_energy_eV_per_atom": -0.48, "structure_is_by_analogy": true}], "energy_above_that_mixture_meV_per_atom": 17}, "notes_on_the_results": {"notes": ["Through its 6 O, Mg shares edges with 3 Mg and 3 Te. Through its 6 O, Te shares edges with 6 Mg. That count leaves out Ag.", "The relaxed crystal is itself among the listed phases, one from Alexandria.", "No moments survive from a start with parallel spins.", "The band gap is indirect, from the zone-boundary point k = (0, 0, 0.5) to Γ. The least direct gap lies at Γ. Here k is in the reciprocal axes of the conventional cell."]}, "run_times": {"relaxation_and_ground_state": ["The learned potential PET-MAD, first guess at the structure, which DFT may not use (11 atoms): 12 s on 4 vCPUs (AMD EPYC).", "r²SCAN single point, 3 runs (11 atoms): from 7 s (45 k-points) to 17 s (240 k-points) on 4 vCPUs (AMD EPYC), summing to 37 s.", "r²SCAN relaxation (11 atoms, 75 k-points, 7 steps): 19 s on 4 vCPUs (AMD EPYC).", "r²SCAN single point with band energies, 2 runs (11 atoms, 75 k-points): 9 s (bands at 10 k-points) and 22 s (bands at 115 k-points) on 4 vCPUs (AMD EPYC).", "r²SCAN+SOC single point with band energies (11 atoms, 45 k-points, bands at 12 k-points): 8 s on 16 vCPUs (AMD EPYC).", "Together these used 8.7 vCPU-minutes."]}}